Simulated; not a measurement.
{"formula": "NaCrCl4", "space_group": "C2/c", "property": "relaxed structure and formation energy", "method": {"name": "r²SCAN+U+rVV10 (U = 1 eV on Cr)", "program": "dft", "known_error": "On oxides and halides with a U in our tests, it missed measured formation enthalpies by 0.03 eV per atom and volumes by 2% on average. Its competing phases and elements may have used any of our builds. Put on one zero, their energies agreed within 0.13 meV per atom in nine of ten, but about one magnetic run in fifty ended in another state."}, "notes": ["A learned potential took the relaxation's first steps, and DFT finished it. No distortion of lower symmetry was looked for, except any that an order of spins or orbitals brings, so the crystal may be unstable against one.", "The hull is built from a list of measured and predicted phases of these elements, in the same method. Most of those were relaxed by a learned potential and then loosely by DFT, which in a few left the potential's cell as it was.", "The energies of the metals with a U, and of O₂, F₂ and Cl₂, each have a shift that is fitted to measured formation enthalpies.", "A label such as Cl1 counts that element's sites, in the structure's order.", "The formation energy is relative to bcc Na, Cr's fitted energy and Cl₂'s fitted energy.", "Our list of phases has no other structure of this formula, so none was compared.", "In our tests on five chlorides and bromides, the gap in r²SCAN with a U was up to 1.5 eV too narrow.", "r²SCAN+U+rVV10 can choose the wrong magnetic order, or give one to a crystal that really has none."], "caution": "Some of these results are doubtful; see the notes after them.", "values": {"formation_energy_eV_per_atom": -1.598, "energy_above_hull_meV_per_atom": 52, "band_gap_eV": 2.51, "gap_is_direct": false, "least_direct_gap_eV": 2.56, "density_g_per_cm3": 2.54, "volume_Å3_per_atom": 23.62, "magnetic_order": "ferromagnetic", "kind_of_order_is_decided_in_this_method": false, "net_moment_μB_per_formula_unit": 3.0, "dimensions_of_bonding": 3, "is_polar": false, "nearest_neighbours_Å": {"Cr–Cl": 2.31, "Na–Cl": 2.68}, "neighbours": {"Na": "6 Cl (2 at 2.68, 2 at 2.72 and 2 at 2.84 Å) [NaCl₆ octahedron, angles 74 to 102°]", "Cr": "6 Cl (2 at 2.31, 2 at 2.38 and 2 at 2.40 Å) [CrCl₆ octahedron, angles 84 to 94°]", "Cl1": "2 Cr at 2.38 and 2.40 Å (96° apart) and 1 Na at 2.84 Å", "Cl2": "1 Cr at 2.31 Å and 2 Na at 2.68 and 2.72 Å"}, "shortest_distances_of_other_pairs_Å": {"Cr–Cr": 3.54, "Na–Na": 3.64, "Na–Cr": 3.73}, "lowest_mixture_of_other_formulas": [{"formula": "CrCl3", "space_group": "R-3", "share_of_atoms": 0.667, "formation_energy_eV_per_atom": -1.428, "structure_is_from": "the Materials Project"}, {"formula": "NaCl", "space_group": "Fm-3m", "share_of_atoms": 0.333, "formation_energy_eV_per_atom": -2.091, "structure_is_from": "the Materials Project"}], "energy_above_that_mixture_meV_per_atom": 52}, "structure": {"cell": {"a": 7.078, "b": 15.073, "c": 6.087, "beta": 119.2}, "sites": [["Na", "4e", 0, 0.203, 0.25], ["Cr", "4e", 0, 0.9401, 0.25], ["Cl", "8f", 0.2136, 0.0524, 0.1951], ["Cl", "8f", 0.2304, 0.167, 0.743]], "relaxed_in": "r²SCAN+U+rVV10 (U = 1 eV on Cr)", "before_relaxation": {"source": "a calculated one from the Alexandria database", "space_group": "C2/c", "cell": {"a": 7.594, "b": 15.019, "c": 6.165, "beta": 107.03}, "sites": [["Na", "4e", 0, 0.2192, 0.25], ["Cr", "4e", 0, 0.9403, 0.25], ["Cl", "8f", 0.1798, 0.0531, 0.137], ["Cl", "8f", 0.1941, 0.1684, 0.6824]]}}, "notes_on_the_results": {"notes": ["Another state ties with parallel spins, which are shown by convention.", "Through its 6 Cl, Na shares edges with 2 Na and 3 Cr, and corners with 2 Cr. Through its 6 Cl, Cr shares edges with 3 Na and 2 Cr, and corners with 2 Na.", "The magnetic order is undecided, since the lowest states are too close to rank with confidence.", "The gap depends on the order: in r²SCAN+U+rVV10 and on the same k-points, another state, with opposed spins and no net moment, has a gap that is 0.09 eV wider.", "Occupations of the d shells' natural orbitals, out of 1 for each spin, with U = 1 eV on Cr: Cr, majority 0.99 × 2, 0.98, 0.38, 0.36 and minority 0.26, 0.25, 0.09, 0.08 × 2.", "The band gap is indirect, from the zone-boundary point k = (0, 1, 0) to a point near k = (0.07, 0.99, 0.24). Both edges of the gap belong to the majority spin. The least direct gap within one spin lies at the zone-boundary point k = (0, 1, 0). Here k is in the reciprocal axes of the conventional cell."]}, "run_times": {"relaxation_and_ground_state": ["The learned potential PET-OMat, first guess at the structure, which DFT may not use (12 atoms): 11 s on 4 vCPUs (Intel Xeon).", "r²SCAN+U+rVV10 single point, 8 runs (12 atoms): from 11 s (40 k-points, light settings) to 18 s (40 k-points, spin-polarised, light settings) on 4 vCPUs (AMD EPYC), summing to 2.0 min.", "r²SCAN+U+rVV10 single point, 18 runs (spin-polarised): from 8 s (24 atoms, 20 k-points, light settings) to 25 s (24 atoms, 80 k-points) on 16 vCPUs (AMD EPYC), summing to 3.8 min.", "r²SCAN+U+rVV10 relaxation, 4 runs (spin-polarised): from 9 s (12 atoms, 40 k-points, 2 steps) to 22 s (24 atoms, 12 k-points, 10 steps) on 16 vCPUs (AMD EPYC), summing to 57 s.", "r²SCAN+U+rVV10 single point with band energies, 3 runs (12 atoms, 160 k-points, spin-polarised): from 13 s (bands at 15 k-points) to 19 s (bands at 66 k-points) on 16 vCPUs (AMD EPYC), summing to 47 s.", "Together these used 96 vCPU-minutes."]}}